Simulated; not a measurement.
{"formula": "SrCd2CoF8", "space_group": "P2/m", "property": "magnetic ground state among collinear orders", "method": {"name": "r²SCAN+U (U = 2.3 eV on Co)", "program": "dft", "known_error": "On oxides and halides with a U in our tests, it told rightly whether a magnet has a net moment or is an antiferromagnet in 158 of 184, missed measured ordered moments by 0.3 μB on average, and gave an order to 10 of 11 that really have none. Its competing phases and elements may have used any of our builds. Put on one zero, their energies agreed within 0.13 meV per atom in nine of ten, but about one magnetic run in fifty ended in another state."}, "notes": ["The moments are spins alone, and a site's is that within a sphere whose radius is about 0.4 of its atom's shortest bond.", "In our tests on five chlorides and bromides, the gap in r²SCAN with a U was up to 1.5 eV too narrow. We have tested no fluoride, whose gap may be several eV too narrow."], "caution": "Some of these results are doubtful; see the notes after them.", "structure": {"cell": {"a": 3.889, "b": 7.501, "c": 5.389, "beta": 91.51}, "sites": [["Sr", "1a", 0, 0, 0], ["Cd", "2l", 0.5, 0.2651, 0.5], ["Co", "1b", 0, 0.5, 0], ["F", "2m", 0.495, 0, 0.7328], ["F", "2n", 0.48, 0.5, 0.2306], ["F", "4o", 0.0117, 0.2761, 0.752]], "relaxed_in": "r²SCAN+U (U = 2.3 eV on Co)", "starting_structure": "a calculated one from the Alexandria database"}, "values": {"magnetic_order": "antiferromagnetic", "kind_of_order_is_decided_in_this_method": true, "net_moment_μB_per_formula_unit": 0.0, "site_moments_μB": {"Co": [2.71, -2.71]}, "list_of_orders": [{"order": "the ground state's order (spins opposed in all of the Co–Co pairs at 3.89 Å, all at 5.39 Å and all at 7.50 Å)", "energy_meV_per_magnetic_atom": -1.9}, {"order": "spins opposed in all of the Co–Co pairs at 3.89 Å, all at 5.39 Å and none at 7.50 Å", "energy_meV_per_magnetic_atom": -1.9}, {"order": "spins opposed in all of the Co–Co pairs at 3.89 Å, none at 5.39 Å and none at 7.50 Å", "energy_meV_per_magnetic_atom": -1.6}, {"order": "spins opposed in all of the Co–Co pairs at 3.89 Å, none at 5.39 Å and all at 7.50 Å", "energy_meV_per_magnetic_atom": -1.6}, {"order": "parallel spins", "energy_meV_per_magnetic_atom": 0}]}, "ground_state": {"method": "r²SCAN+U", "program": "dft", "energy_above_hull_meV_per_atom": 50}, "notes_on_the_results": {"notes": ["By their coarse meshes of k-points, the list's energies can be several meV off.", "Spins are opposed in all of the Co–Co pairs at 3.89 Å and in all at 5.39 Å. The spins form alternating (1 1 −1) layers, 2.9 Å apart.", "This is the lowest state found from nine collinear starts. The list's distances and energies, per Co, are from rougher runs with fewer k-points, on the structure relaxed from parallel spins. With the full k-points, and relaxed only where that promised a gain, this state lies 1.9 meV per Co below parallel spins. Relaxing this order promised next to no gain, so its structure is the one to which the parallel start relaxed. The list leaves out further states, from −0.3 up.", "The electrons with a U may settle in several states, and this is the lowest that a search found in this cell."]}}